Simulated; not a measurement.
{"formula": "Li2UMo2O10", "space_group": "P-1", "property": "phonon spectrum", "method": {"name": "harmonic phonons by finite displacements in r²SCAN", "program": "The DFT code for the forces and phonopy 4.13 for the interpolation, with our own scripts for the force constants and sums", "known_error": "In our tests of r²SCAN on insulators without moments, the highest optical frequency at Γ, without any longitudinal shift, was typically 1.3% from the measured one (91 crystals) and the entropy at 298 K 1.2% (62), with nine in ten within about 6 and 4%, but one soft polar mode was 30% too low."}, "notes": ["The force constants are from frozen waves at 8 distinct wavevectors, on a superlattice that is at least 10 Å across. One further wave was calculated apart, and the interpolation doesn't use it.", "The LO–TO splitting is from Born charges and ε∞ found by perturbation theory with r²SCAN.", "The optical frequencies at Γ are without the shift of the longitudinal modes.", "The sums over the modes are given whether or not the crystal survives to each temperature, and leave out anharmonicity and thermal expansion.", "An instability between the calculated wavevectors could be missed, as could a weak one to a uniform strain.", "The Debye temperature is that of a Debye spectrum with the same mean frequency, and can lie far from the usual one, which rests on the sound waves.", "Wavevectors q are in the reciprocal axes of the conventional cell.", "The vibrations are calculated without spin–orbit coupling, which can shift them with such heavy atoms.", "The remaining notes are on the crystal's structure and ground state.", "Where empty 5f levels set the gap, that in r²SCAN can be far narrower than a hybrid functional's, and we haven't tested it against measurement.", "With spin–orbit coupling a gap in r²SCAN is usually too narrow, so it needn't be nearer the real one than the gap without."], "caution": "Some of these results are doubtful; see the notes after them.", "values": {"has_imaginary_modes": false, "highest_frequency_cm-1": 965, "optical_frequencies_at_gamma_cm-1": [75, 77, 89, 106, 106, 131, 135, 148, 170, 176, 187, 199, 206, 215, 219, 243, 253, 257, 287, 292, 304, 315, 317, 334, 334, 349, 369, 376, 377, 384, 394, 400, 723, 742, 769, 788, 870, 876, 892, 937, 941, 951], "highest_longitudinal_frequency_at_gamma_cm-1": 955, "frequencies_at_zone_boundary_cm-1": {"q = (1/2, 0, 1/2)": [30, 43, 50, 70, 78, 92, 109, 110, 134, 136, 145, 171, 175, 179, 180, 205, 217, 228, 250, 257, 267, 282, 298, 303, 308, 321, 333, 345, 357, 366, 380, 382, 398, 409, 424, 721, 745, 763, 828, 848, 888, 922, 940, 950, 960], "q = (1/2, 0, 0)": [35, 41, 54, 63, 78, 110, 111, 122, 134, 135, 152, 153, 169, 169, 192, 199, 211, 242, 244, 250, 274, 297, 298, 301, 304, 312, 336, 344, 357, 367, 377, 378, 395, 401, 455, 724, 743, 780, 812, 852, 868, 908, 947, 950, 965], "q = (0, 0, 1/2)": [36, 42, 49, 60, 79, 98, 103, 108, 122, 127, 138, 161, 181, 189, 198, 206, 220, 228, 237, 257, 262, 287, 294, 310, 314, 320, 335, 340, 347, 371, 379, 380, 382, 396, 431, 721, 743, 774, 847, 872, 892, 941, 944, 946, 951], "q = (0, 1/2, 1/2)": [41, 51, 63, 69, 92, 93, 104, 122, 138, 139, 153, 157, 176, 187, 198, 216, 217, 236, 243, 249, 267, 287, 291, 305, 308, 330, 332, 343, 345, 378, 379, 381, 389, 405, 415, 746, 766, 807, 824, 857, 908, 916, 918, 943, 964], "q = (0, 1/2, 0)": [43, 54, 60, 64, 79, 93, 110, 118, 135, 142, 158, 158, 172, 190, 203, 207, 221, 226, 247, 253, 263, 294, 296, 300, 321, 323, 329, 339, 351, 366, 377, 384, 389, 400, 426, 749, 764, 811, 814, 861, 892, 915, 930, 950, 961], "q = (1/2, 1/2, 0)": [44, 47, 54, 74, 95, 101, 111, 123, 142, 145, 150, 170, 170, 185, 187, 200, 214, 227, 229, 256, 262, 287, 298, 305, 308, 313, 318, 345, 350, 368, 369, 378, 404, 405, 426, 741, 751, 808, 816, 878, 894, 905, 931, 945, 961], "q = (1/2, 1/2, 1/2)": [45, 56, 63, 65, 92, 98, 109, 122, 136, 141, 150, 170, 176, 185, 196, 201, 216, 219, 238, 254, 259, 282, 293, 307, 313, 315, 317, 342, 352, 369, 380, 384, 401, 408, 409, 744, 745, 810, 823, 874, 895, 910, 915, 952, 957]}, "dispersion_cm-1": {"(ζ, 0, 0)": {"ζ = 0": [0, 0, 0, 75, 78, 89, 106, 106, 132, 135, 148, 171, 176, 187, 206, 215, 216, 220, 243, 253, 264, 289, 298, 304, 315, 317, 334, 337, 349, 369, 376, 383, 383, 394, 453, 723, 743, 769, 788, 876, 892, 937, 941, 951, 952], "ζ = 1/4*": [15, 25, 41, 75, 79, 81, 112, 119, 130, 135, 152, 165, 171, 178, 196, 203, 213, 234, 246, 256, 267, 292, 298, 304, 311, 314, 332, 342, 353, 369, 376, 379, 390, 397, 455, 723, 743, 774, 797, 869, 876, 919, 947, 949, 963], "ζ = 1/2": [35, 41, 54, 63, 78, 110, 111, 122, 134, 135, 152, 153, 169, 169, 192, 199, 211, 242, 244, 250, 274, 297, 298, 301, 304, 312, 336, 344, 357, 367, 377, 378, 395, 401, 455, 724, 743, 780, 812, 852, 868, 908, 947, 950, 965]}, "(0, ζ, 0)": {"ζ = 0": [0, 0, 0, 75, 78, 89, 106, 106, 132, 135, 148, 171, 176, 187, 206, 215, 216, 220, 243, 254, 284, 291, 299, 304, 315, 321, 334, 334, 349, 369, 377, 383, 389, 394, 406, 723, 769, 772, 851, 876, 892, 930, 937, 951, 954], "ζ = 1/4*": [23, 24, 48, 72, 91, 93, 107, 117, 121, 134, 145, 162, 180, 190, 204, 208, 222, 227, 243, 258, 276, 289, 303, 304, 309, 320, 332, 337, 352, 370, 374, 385, 393, 393, 416, 735, 766, 784, 841, 867, 896, 920, 931, 949, 960], "ζ = 1/2": [43, 54, 60, 64, 79, 93, 110, 118, 135, 142, 158, 158, 172, 190, 203, 207, 221, 226, 247, 253, 263, 294, 296, 300, 321, 323, 329, 339, 351, 366, 377, 384, 389, 400, 426, 749, 764, 811, 814, 861, 892, 915, 930, 950, 961]}, "(0, 0, ζ)": {"ζ = 0": [0, 0, 0, 75, 77, 89, 106, 106, 131, 135, 150, 174, 176, 187, 200, 206, 215, 223, 243, 253, 258, 288, 296, 304, 315, 318, 334, 347, 349, 369, 376, 380, 383, 394, 433, 723, 742, 769, 857, 872, 892, 937, 938, 951, 952], "ζ = 1/4*": [21, 27, 38, 65, 78, 95, 105, 109, 127, 131, 144, 164, 182, 189, 197, 206, 219, 225, 240, 255, 260, 287, 295, 308, 314, 319, 334, 343, 348, 371, 377, 380, 384, 395, 432, 722, 743, 771, 852, 872, 892, 939, 941, 948, 952], "ζ = 1/2": [36, 42, 49, 60, 79, 98, 103, 108, 122, 127, 138, 161, 181, 189, 198, 206, 220, 228, 237, 257, 262, 287, 294, 310, 314, 320, 335, 340, 347, 371, 379, 380, 382, 396, 431, 721, 743, 774, 847, 872, 892, 941, 944, 946, 951]}}, "density_of_states": {"bin_width_cm-1": 50, "percent_of_modes": [4, 8, 11, 10, 9, 8, 12, 11, 4, 0, 0, 0, 0, 0, 3, 3, 3, 4, 6, 3]}, "mean_frequency_cm-1": 370, "mean_frequency_by_element_cm-1": {"Li": 321, "U": 143, "Mo": 293, "O": 418}, "debye_temperature_of_the_mean_frequency_K": 710, "widest_gap_cm-1": 266, "branch_groups": [{"branches": 35, "range_cm-1": [0, 455], "kinetic_energy_percent": {"O": 61, "Li": 17, "Mo": 14}}, {"branches": 10, "range_cm-1": [721, 965], "kinetic_energy_percent": {"O": 86, "Mo": 12}}], "zero_point_energy_meV_per_atom": 68.8, "vibrational_free_energy_meV_per_atom": {"50 K": 68, "100 K": 66, "200 K": 54, "298 K": 34, "600 K": -61, "1000 K": -243}, "vibrational_entropy_J_per_K_mol_atoms": {"50 K": 2.6, "100 K": 7.1, "200 K": 15.7, "298 K": 22.6, "600 K": 37.3, "1000 K": 49.3}, "isochoric_heat_capacity_J_per_K_mol_atoms": {"50 K": 4.1, "100 K": 9.3, "200 K": 15.6, "298 K": 18.8, "600 K": 22.7, "1000 K": 24.1}, "isochoric_specific_heat_at_298_K_J_per_g_K": 0.466, "mean_on_site_force_constant_N_per_m": {"Li": 46, "U": 732, "Mo": 962, "O": 249}, "rms_displacement_along_one_axis_at_298_K_Å": null, "rms_displacement_along_one_axis_at_0_K_Å": null, "rms_displacement_by_axis_at_298_K_Å": null}, "measured": ["Measured: standard entropy 340 J/(mol K) (powder, 298.15 K, adiabatic calorimetry).", "Measured: standard entropy 340 J/(mol K), or 23 J/(K·mol of atoms) (powder, 298.15 K, adiabatic calorimetry)."], "structure": {"cell": {"a": 5.391, "b": 5.814, "c": 8.241, "alpha": 108.1, "beta": 100.44, "gamma": 104.6}, "sites": [["Li", "2i", 0.4768, 0.2148, 0.4263], ["U", "1a", 0, 0, 0], ["Mo", "2i", 0.0813, 0.3459, 0.6949], ["O", "2i", 0.0235, 0.6256, 0.8243], ["O", "2i", 0.2085, 0.2072, 0.8439], ["O", "2i", 0.2215, 0.8724, 0.4555], ["O", "2i", 0.3043, 0.4316, 0.5777], ["O", "2i", 0.31, 0.061, 0.1593]], "relaxed_in": "r²SCAN", "starting_structure": "a measured one from the Crystallography Open Database"}, "ground_state": {"method": "r²SCAN", "program": "dft", "energy_above_hull_meV_per_atom": 0, "magnetic_order": "none"}, "notes_on_the_results": {"notes": ["No mode is imaginary at the wavevectors that were calculated. Between them the interpolation dips to 22i cm⁻¹ in a few modes, which is probably its own error. Calculated directly at q = (−1/5, 1/5, 1/5), where it gave 19i, the lowest mode is 27 cm⁻¹. At its other dips, calculated directly, the lowest mode is 24 cm⁻¹ at q = (1/6, 0, 1/6).", "The zone's boundary is listed only where a wave doubles the cell. The softest mode there has 60% of its kinetic energy on U, 24% on O and 14% on Mo, and moves the atoms mostly along a.", "The displacements are unsettled and may be far off, and the sums at 50 to 200 K are less sure than the rest, since they rest on the longest waves, which the interpolation makes too soft.", "The dispersion's lines are in the reciprocal axes of the conventional cell, and run from Γ up to the wave that doubles the primitive cell. A point with * is interpolated, which is least sure for the lowest branches, and can make a real mode imaginary. At ζ = 0 the longitudinal modes have their shift for that direction. Here the interpolation may well make the lowest modes too soft."]}, "run_times": {"this_property": ["r²SCAN single point, 264 runs: from 9 s (15 atoms, 96 k-points) to 1.7 min (90 atoms, 18 k-points) on 16 vCPUs (AMD EPYC), summing to 1.7 h.", "r²SCAN single point (15 atoms, 90 k-points): 20 s on 4 vCPUs (AMD EPYC).", "r²SCAN DFPT permittivity and Born charges with their ground state (15 atoms, 75 k-points, 144-point k-mesh for the field's response in a reduced basis, 384-point k-mesh for the sum of the electric susceptibility): 2.9 min on 16 vCPUs (AMD EPYC).", "phonopy, phonon spectrum and thermal properties from given force constants (15 atoms): 7 s on 4 vCPUs (AMD EPYC).", "phonopy, phonon density of states from given force constants (15 atoms): 3 s on 4 vCPUs (AMD EPYC).", "phonopy, phonon dispersion from given force constants (15 atoms): 1 s on 4 vCPUs (AMD EPYC).", "Together these used 28 vCPU-hours."]}}